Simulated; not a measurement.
{"formula": "MgS", "space_group": "R3m", "property": "refractive index and optical absorption", "method": {"name": "r²SCAN by independent particles, moved to HSE06's gap, without excitons, local fields, phonons or spin–orbit coupling", "program": "dft", "known_error": "In our tests on 54 crystals with direct gaps over 1.2 eV, it missed the refractive index measured below the gap by 3% on average, while Abbe numbers were about a quarter too high, and absorption near the edge was often only half the measured."}, "notes": ["The remaining notes are on the crystal's structure and ground state.", "The gap in r²SCAN is typically 20 to 30% too narrow, by our tests."], "structure": {"cell": {"a": 4.015, "c": 39.012}, "sites": [["Mg", "3a", 0, 0, 0], ["Mg", "3a", 0, 0, 0.1662], ["Mg", "3a", 0, 0, 0.4164], ["Mg", "3a", 0, 0, 0.5831], ["S", "3a", 0, 0, 0.1033], ["S", "3a", 0, 0, 0.3536], ["S", "3a", 0, 0, 0.5201], ["S", "3a", 0, 0, 0.937]], "relaxed_in": "r²SCAN", "starting_structure": "a calculated one from the Alexandria database"}, "values": {"refractive_index_at_long_wavelengths": 1.97, "electronic_permittivity": 3.87, "refractive_index_at_589_nm": 2.02, "refractive_index_at_589_nm_by_polarisation": {"across c": 2.02, "along c": 2.03}, "birefringence_at_long_wavelengths": 0.007, "birefringence_at_589_nm": 0.008, "abbe_number": 25, "onset_of_direct_absorption_at_1_per_μm_eV": 4.58, "onset_above_band_gap_eV": 0.05, "onset_of_direct_absorption_at_10_per_μm_eV": 5.48, "direct_absorption_at_589_nm_per_μm": 0, "efficiency_of_an_ideal_solar_cell_0.5_μm_thick_by_direct_absorption_percent": 0.0}, "measured": ["Measured on MgS (rock-salt, Fm-3m): electronic permittivity 5.11.", "Measured on MgS (rock salt, Fm-3m): electronic permittivity 5.1.", "Measured on MgS (Fm-3m): refractive index 2.268 (at 589 nm, 298 K).", "Measured on MgS (Fm-3m): refractive index 2.271 (at 589 nm, 298 K).", "Measured on MgS (B1, Fm-3m): refractive index 2.271 (at 589 nm)."], "ground_state": {"method": "r²SCAN", "program": "dft", "energy_above_hull_meV_per_atom": 27, "magnetic_order": "none"}, "notes_on_the_results": {"notes": ["Every transition is moved up by 0.39 eV, which makes the least direct gap 4.53 eV, as in HSE06. That is also its band gap.", "The transition across r²SCAN's least direct gap, at Γ, is allowed: its Kane energy 2|p|²/m is 3.88 eV, as a mean over polarisations (0.00 across c and 12 along c). Another strong transition lies only 0.05 eV higher, and isn't counted.", "The polarisations' onsets lie close together: their spread, from where one reaches 1 per μm to where all do, is 0.05 eV.", "Up to 12 eV, the mean ε₂, smoothed, has peaks of 9.5 at 7.0 eV and 7.6 at 8.6 eV.", "The onsets share the error of HSE06's gap. In our tests on crystals other than halides to which it gave 4 to 6 eV, HSE06 missed 14 measured band gaps by 0.4 eV on average, nearly always too narrow, and 28 edges of absorption by as much, either way.", "The remaining notes are on the crystal's structure and ground state.", "The crystal lies 27 meV per atom above another structure of this formula, a measured one (COD 9008672) in space group Fm-3m."]}, "run_times": {"this_property": ["HSE06 single point with band energies (8 atoms, 49 k-points, bands at 4 k-points): 23 s on 16 vCPUs (AMD EPYC).", "r²SCAN single point with independent-particle optics, 2 runs (8 atoms, 98 k-points): 8 s (1 k-point for the optics, 18 empty bands) and 2.7 min (35 empty bands) on 4 vCPUs (AMD EPYC).", "Together these used 17 vCPU-minutes."]}}